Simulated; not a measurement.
{"formula": "Zr8C3N2", "space_group": "C2/m", "property": "core-level shift in X-ray photoemission", "of": {"line": "C 1s", "reference": "graphite, in space group 194"}, "method": {"name": "r²SCAN without spin–orbit coupling, with a core electron lifted to the Fermi level on one atom in a supercell of 52 atoms, and the valence electrons relaxed (ΔSCF). Our own script subtracts the reference crystal's result", "program": "VASP 6.6.1", "known_error": "In our tests on 43 lines of metals it missed the measured shifts by 0.3 eV on average, and Pd's and Pt's in intermetallics were about 0.6 too high."}, "notes": ["The sites of C are numbered as the structure lists them, and a value without a site is the mean over its atoms.", "A positive shift is a higher binding energy than the reference's. The initial-state part is from the level's depth in the ground state, and the screening part is positive where the hole is screened less well than in the reference. Satellites, vibrations and surfaces are left out.", "The level's depth is from the crystal's own cell, and the screening part from two runs of the supercell with the same settings, with the hole and without. There the hole's atom is a species of its own, and the others may have softer PAW files.", "The reference was calculated at its measured structure."], "values": {"binding_energy_from_the_fermi_level_eV": 281.99, "binding_energy_shift_eV": -2.41, "initial_state_part_eV": -1.16, "screening_part_eV": -1.25, "binding_energy_from_the_fermi_level_by_site_eV": {"C1": 281.83, "C2": 282.07}, "binding_energy_shift_by_site_eV": {"C1": -2.57, "C2": -2.33}, "initial_state_part_by_site_eV": {"C1": -1.26, "C2": -1.11}, "screening_part_by_site_eV": {"C1": -1.32, "C2": -1.22}, "counted_from": "the Fermi level", "reference_counted_from": "the Fermi level"}, "structure": {"cell": {"a": 11.428, "b": 6.597, "c": 5.742, "beta": 109.82}, "sites": [["Zr", "4i", 0.1203, 0, 0.7411], ["Zr", "4i", 0.3761, 0, 0.2734], ["Zr", "8j", 0.1249, 0.2419, 0.2638], ["C", "2a", 0, 0, 0], ["C", "4h", 0, 0.2507, 0.5], ["N", "4i", 0.2501, 0, 0.5012]], "relaxed_in": "r²SCAN", "starting_structure": "a calculated one from the Alexandria database"}, "ground_state": {"method": "r²SCAN", "program": "our DFT code", "energy_above_hull_meV_per_atom": 27, "magnetic_order": "none"}, "run_times": {"this_property": ["VASP, r²SCAN ground state with its core levels, 2 runs: 23 s (4 atoms, 7,290 k-points) and 4.5 min (13 atoms, 448 k-points) on 16 vCPUs (AMD EPYC).", "VASP, r²SCAN ΔSCF core-level binding energy from a ground state and a core-hole run, 3 runs: from 6.3 min (96 atoms, 48 k-points) to 9.2 min (52 atoms, 32 k-points) on 16 vCPUs (AMD EPYC), summing to 24 min.", "Together these used 7.7 vCPU-hours.", "Its runs, timed or not, include those on its reference."]}}